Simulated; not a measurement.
{"series": "Cd in Ge", "what_changes": "the dopant's concentration, and with it the shape of its ordered array", "about": "These values are gathered from the members' own records, and the series may have further members that aren't given here. A pair of members is compared in the methods that have both. The methods disagree on it if two put it in opposite orders, each by more than any stated margin, and it's otherwise too close to tell if one is within that margin. Signs are counted likewise. A percentage is null where the mean size is within the margin. Agreement between methods doesn't show that they're right.", "quantities": [{"quantity": "free electrons for each dopant, with holes negative", "methods_and_checks": ["Plane-wave PAW calculations in VASP 6.6.1 (our patched build) of ordered supercells with the undoped lattice, on r²SCAN's structures (with rVV10 in a layered host), with no spin–orbit coupling. Our own script unfolds their bands onto the host's."], "members": [{"member": "0.781% of the Ge sites (3.4×10²⁰ cm⁻³)", "note": "In LAK its carriers are neither clearly free nor clearly bound. In LAK a band edge isn't well defined. In r²SCAN and TASK the undoped host has a valley further into the gap than the edge that is followed.", "r²SCAN": -2.0, "TASK": -2.0}, {"member": "1.56% of the Ge sites (6.8×10²⁰ cm⁻³)", "note": "In HSE06, r²SCAN, TASK and LAK its effect on the Fermi level is uncertain. In HSE06, r²SCAN and TASK the undoped host has a valley further into the gap than the edge that is followed. In HSE06, r²SCAN, TASK and LAK it mixes so much with the band that its mass is rough.", "HSE06": -2.0, "r²SCAN": -2.0, "TASK": -2.0, "LAK": -2.0}, {"member": "3.12% of the Ge sites (1.4×10²¹ cm⁻³)", "note": "In HSE06, r²SCAN and TASK the undoped host has a valley further into the gap than the edge that is followed.", "HSE06": -2.0, "r²SCAN": -2.0, "TASK": -2.0, "LAK": -2.0}], "agreement": {"margin": 0.15, "all methods": {"on_each_member's_sign": {"agree": 3, "disagree": 0}, "on_each_pair's_order": {"agree": 0, "disagree": 0, "too_close_to_tell": 3}}, "TASK against r²SCAN": {"on_each_member's_sign": {"agree": 3, "disagree": 0}, "on_each_pair's_order": {"agree": 0, "disagree": 0, "too_close_to_tell": 3}, "mean_difference": 0.0, "mean_absolute_difference_as_percent_of_the_mean_size": 0.0, "mean_absolute_difference_in_changes_between_members_as_percent_of_their_mean_size": null}, "HSE06 against r²SCAN": {"on_each_member's_sign": {"agree": 2, "disagree": 0}, "on_each_pair's_order": {"agree": 0, "disagree": 0, "too_close_to_tell": 1}, "mean_difference": 0.0, "mean_absolute_difference_as_percent_of_the_mean_size": 0.0, "mean_absolute_difference_in_changes_between_members_as_percent_of_their_mean_size": null}, "LAK against r²SCAN": {"on_each_member's_sign": {"agree": 2, "disagree": 0}, "on_each_pair's_order": {"agree": 0, "disagree": 0, "too_close_to_tell": 1}, "mean_difference": 0.0, "mean_absolute_difference_as_percent_of_the_mean_size": 0.0, "mean_absolute_difference_in_changes_between_members_as_percent_of_their_mean_size": null}}}, {"quantity": "the change in the gap between the host's band edges, at the undoped lattice, in eV", "methods_and_checks": ["Plane-wave PAW calculations in VASP 6.6.1 (our patched build) of ordered supercells with the undoped lattice, on r²SCAN's structures (with rVV10 in a layered host), with no spin–orbit coupling. Our own script unfolds their bands onto the host's. None of these functionals has the carriers' dynamical screening, which narrows a real doped crystal's gap, and only the hybrid has part of their exchange. The gap's narrowing by carriers missed our check: for Si in β-Ga₂O₃ and Zn in GaAs, HSE06 gave only about 12% of that inferred from measurements, and the meta-GGAs about 5%. It missed our check on the differences between one host's dopants. The array's shape matters. For 147 dopants in two shapes of cell, scaled to one concentration, r²SCAN's change of gap differed by a median of 0.012 eV (28% of it), and for one in ten by over 0.04 eV, or more than its own size. The edges are the host's own, at Γ and at L, and each is the mean of any states that the dopant splits, at one k-point of the cell. Its own states, a split-off one or another valley may lie further into the gap."], "members": [{"member": "0.781% of the Ge sites (3.4×10²⁰ cm⁻³)", "note": "In LAK its carriers are neither clearly free nor clearly bound. In LAK a band edge isn't well defined. In r²SCAN and TASK the undoped host has a valley further into the gap than the edge that is followed.", "r²SCAN": -0.16, "TASK": -0.178}, {"member": "1.56% of the Ge sites (6.8×10²⁰ cm⁻³)", "note": "In HSE06, r²SCAN, TASK and LAK its effect on the Fermi level is uncertain. In HSE06, r²SCAN and TASK the undoped host has a valley further into the gap than the edge that is followed. In HSE06, r²SCAN, TASK and LAK it mixes so much with the band that its mass is rough.", "HSE06": -0.256, "r²SCAN": -0.202, "TASK": -0.221, "LAK": -0.237}, {"member": "3.12% of the Ge sites (1.4×10²¹ cm⁻³)", "note": "In HSE06, r²SCAN and TASK the undoped host has a valley further into the gap than the edge that is followed.", "HSE06": -0.333, "r²SCAN": -0.277, "TASK": -0.312, "LAK": -0.331}], "agreement": {"margin": 0.01, "all methods": {"on_each_member's_sign": {"agree": 3, "disagree": 0}, "on_each_pair's_order": {"agree": 3, "disagree": 0}}, "TASK against r²SCAN": {"on_each_member's_sign": {"agree": 3, "disagree": 0}, "on_each_pair's_order": {"agree": 3, "disagree": 0}, "mean_difference": -0.024, "mean_absolute_difference_as_percent_of_the_mean_size": 11.3, "mean_absolute_difference_in_changes_between_members_as_percent_of_their_mean_size": 14.5}, "HSE06 against r²SCAN": {"on_each_member's_sign": {"agree": 2, "disagree": 0}, "on_each_pair's_order": {"agree": 1, "disagree": 0}, "mean_difference": -0.055, "mean_absolute_difference_as_percent_of_the_mean_size": 23.0, "mean_absolute_difference_in_changes_between_members_as_percent_of_their_mean_size": 2.7}, "LAK against r²SCAN": {"on_each_member's_sign": {"agree": 2, "disagree": 0}, "on_each_pair's_order": {"agree": 1, "disagree": 0}, "mean_difference": -0.0445, "mean_absolute_difference_as_percent_of_the_mean_size": 18.6, "mean_absolute_difference_in_changes_between_members_as_percent_of_their_mean_size": 25.3}}}, {"quantity": "the change in the gap once the lattice is free, in eV", "methods_and_checks": ["Plane-wave PAW calculations in VASP 6.6.1 (our patched build) of ordered supercells with the undoped lattice, on r²SCAN's structures (with rVV10 in a layered host), with no spin–orbit coupling. Our own script unfolds their bands onto the host's. None of these functionals has the carriers' dynamical screening, which narrows a real doped crystal's gap, and only the hybrid has part of their exchange. The gap's narrowing by carriers missed our check: for Si in β-Ga₂O₃ and Zn in GaAs, HSE06 gave only about 12% of that inferred from measurements, and the meta-GGAs about 5%. It missed our check on the differences between one host's dopants. The array's shape matters. For 147 dopants in two shapes of cell, scaled to one concentration, r²SCAN's change of gap differed by a median of 0.012 eV (28% of it), and for one in ten by over 0.04 eV, or more than its own size. The edges are the host's own, at Γ and at L, and each is the mean of any states that the dopant splits, at one k-point of the cell. Its own states, a split-off one or another valley may lie further into the gap. To that is added the undoped host's change of gap, in r²SCAN, under the strain that would free the doped cell."], "members": [{"member": "0.781% of the Ge sites (3.4×10²⁰ cm⁻³)", "note": "In LAK its carriers are neither clearly free nor clearly bound. In LAK a band edge isn't well defined. In r²SCAN and TASK the undoped host has a valley further into the gap than the edge that is followed.", "r²SCAN": -0.171, "TASK": -0.19}, {"member": "1.56% of the Ge sites (6.8×10²⁰ cm⁻³)", "note": "In HSE06, r²SCAN, TASK and LAK its effect on the Fermi level is uncertain. In HSE06, r²SCAN and TASK the undoped host has a valley further into the gap than the edge that is followed. In HSE06, r²SCAN, TASK and LAK it mixes so much with the band that its mass is rough.", "HSE06": -0.279, "r²SCAN": -0.225, "TASK": -0.244, "LAK": -0.26}, {"member": "3.12% of the Ge sites (1.4×10²¹ cm⁻³)", "note": "In HSE06, r²SCAN and TASK the undoped host has a valley further into the gap than the edge that is followed.", "HSE06": -0.377, "r²SCAN": -0.32, "TASK": -0.355, "LAK": -0.375}], "agreement": {"margin": 0.01, "all methods": {"on_each_member's_sign": {"agree": 3, "disagree": 0}, "on_each_pair's_order": {"agree": 3, "disagree": 0}}, "TASK against r²SCAN": {"on_each_member's_sign": {"agree": 3, "disagree": 0}, "on_each_pair's_order": {"agree": 3, "disagree": 0}, "mean_difference": -0.0243, "mean_absolute_difference_as_percent_of_the_mean_size": 10.2, "mean_absolute_difference_in_changes_between_members_as_percent_of_their_mean_size": 10.7}, "HSE06 against r²SCAN": {"on_each_member's_sign": {"agree": 2, "disagree": 0}, "on_each_pair's_order": {"agree": 1, "disagree": 0}, "mean_difference": -0.0555, "mean_absolute_difference_as_percent_of_the_mean_size": 20.4, "mean_absolute_difference_in_changes_between_members_as_percent_of_their_mean_size": 3.2}, "LAK against r²SCAN": {"on_each_member's_sign": {"agree": 2, "disagree": 0}, "on_each_pair's_order": {"agree": 1, "disagree": 0}, "mean_difference": -0.045, "mean_absolute_difference_as_percent_of_the_mean_size": 16.5, "mean_absolute_difference_in_changes_between_members_as_percent_of_their_mean_size": 21.1}}}, {"quantity": "the lattice's mean linear strain over the dopants' density, in Å³", "methods_and_checks": ["r²SCAN in VASP 6.6.1 (our patched build): the stress of an ordered supercell, relaxed at the undoped lattice, over the host's stiffness. Against measured lattices, for 17 dopants in Si, Ge, diamond, GaAs, GaSb and two oxides, the median error in the strain over the dopants' density was 0.25 Å³, or 9%, with every sign right, which passed our check. In those oxides, Nb's in SrTiO₃ was 1% too large, and Sn's in In₂O₃ 37% too small. It has no layered host."], "members": [{"member": "0.781% of the Ge sites (3.4×10²⁰ cm⁻³)", "note": "In LAK its carriers are neither clearly free nor clearly bound. In LAK a band edge isn't well defined. In r²SCAN and TASK the undoped host has a valley further into the gap than the edge that is followed.", "r²SCAN": 3.32}, {"member": "1.56% of the Ge sites (6.8×10²⁰ cm⁻³)", "note": "In HSE06, r²SCAN, TASK and LAK its effect on the Fermi level is uncertain. In HSE06, r²SCAN and TASK the undoped host has a valley further into the gap than the edge that is followed. In HSE06, r²SCAN, TASK and LAK it mixes so much with the band that its mass is rough.", "r²SCAN": 3.29}, {"member": "3.12% of the Ge sites (1.4×10²¹ cm⁻³)", "note": "In HSE06, r²SCAN and TASK the undoped host has a valley further into the gap than the edge that is followed.", "r²SCAN": 3.13}]}]}